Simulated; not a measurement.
{"formula": "MgZr4O9", "space_group": "C2/m", "property": "band gap under pressure", "method": {"name": "r²SCAN, from cells of slightly less and more volume with the shape and atoms relaxed, at 0 K", "program": "dft", "known_error": "In our tests of r²SCAN on nine mostly stiff crystals without moments, the gap's dE/d ln V was on average 1.0 eV from the measured one and its dE/dP 7 meV per GPa, though a soft crystal's error per GPa can be many times that."}, "notes": ["The remaining notes are on the crystal's structure and ground state.", "The gap in r²SCAN is typically 20 to 30% too narrow, by our tests."], "caution": "Some of these results are doubtful; see the notes after them.", "values": {"gap_slope_with_pressure_meV_per_GPa": null, "gap_slope_with_log_volume_eV": null, "least_direct_gap_slope_with_log_volume_eV": null, "hydrostatic_bulk_modulus_GPa": 169}, "structure": {"cell": {"a": 32.286, "b": 3.423, "c": 5.978, "beta": 91.38}, "sites": [["Mg", "2a", 0, 0, 0], ["Mg", "2d", 0, 0.5, 0.5], ["Zr", "4i", 0.0793, 0, 0.679], ["Zr", "4i", 0.1874, 0, 0.3978], ["Zr", "4i", 0.2937, 0, 0.1156], ["Zr", "4i", 0.4003, 0, 0.8212], ["O", "4i", 0.0169, 0, 0.7016], ["O", "4i", 0.0653, 0, 0.0602], ["O", "4i", 0.1226, 0, 0.3966], ["O", "4i", 0.179, 0, 0.7609], ["O", "4i", 0.2289, 0, 0.1201], ["O", "4i", 0.2857, 0, 0.4776], ["O", "4i", 0.3349, 0, 0.8364], ["O", "4i", 0.3946, 0, 0.1773], ["O", "4i", 0.4391, 0, 0.5491]], "relaxed_in": "r²SCAN", "starting_structure": "a calculated one from the Alexandria database"}, "ground_state": {"method": "r²SCAN", "program": "dft", "energy_above_hull_meV_per_atom": 64, "band_gap_eV": 4.28, "magnetic_order": "none"}, "notes_on_the_results": {"notes": ["With 2% less and more volume (steps of 0.02 in ln V), and the shape and atoms relaxed, the pressure changes by +3.55 and −3.23 GPa, which is a bulk modulus of 169 GPa. Each 1% of volume changes a by 0.40%, b by 0.35% and c by 0.24%, and the angles too.", "The r²SCAN gap changes by +50 meV when squeezed and by −60 meV when stretched. Those make no single slope. The squeezed side alone gives a dE/d ln V of −2.48 eV and the stretched side −2.99, and neither counts as a result.", "The least direct gap changes by +34 meV when squeezed and by −89 meV when stretched. Those make no single slope. The squeezed side alone gives a dE/d ln V of −1.68 eV and the stretched side −4.47, and neither counts as a result."]}, "run_times": {"this_property": ["r²SCAN relaxation in a fixed cell, 9 runs (28 atoms, 144 k-points): from 25 s (3 steps) to 46 s (4 steps) on 16 vCPUs (AMD EPYC), summing to 4.9 min.", "r²SCAN single point with band energies, 3 runs (28 atoms, 49 k-points, bands at 59 k-points): 15 to 16 s each on 16 vCPUs (AMD EPYC), summing to 47 s.", "Together these used 91 vCPU-minutes."]}}